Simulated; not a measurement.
{"formula": "PbO2", "space_group": "P4_2/mnm", "property": "optical response and colour of a metal", "method": {"name": "r²SCAN", "program": "dft", "known_error": "In our tests on 21 metals, its reflectance near 633 nm missed the measured one by 4 percentage points in the median, but by 19 to 28 in copper, TiN and AuAl₂, and in an earlier test by 38 in VN."}, "notes": ["The spectrum is that of independent particles, without local fields or spin–orbit coupling. The free electrons' damping isn't calculated, but taken as 0.1 eV. The transitions between bands are smeared by 0.1 eV, and their lifetimes, which would smooth peaks and dips, are left out.", "A reflectance is a flat surface's at normal incidence, and the colour is that of its mirror reflection in daylight. They and ε are means over polarisations. The film is free-standing and has that mean ε, and the sunlight is AM1.5G. The sphere is far smaller than the wavelength, and a value for a range is a mean over photon energy."], "caution": "Some of these results are doubtful; see the notes after them.", "structure": {"cell": {"a": 4.987, "c": 3.403}, "sites": [["Pb", "2a", 0, 0, 0], ["O", "4f", 0.3073, 0.3073, 0]], "relaxed_in": "r²SCAN", "starting_structure": "a calculated one from the Open Quantum Materials Database"}, "values": {"unscreened_plasma_energy_of_free_electrons_eV": null, "polarisation_of_plasmon_and_onset": "none, as they are those of the mean ε", "lowest_plasmon_eV": null, "interband_onset_eV": 0.52, "reflectance_percent": {"450 nm": 19, "550 nm": 19, "633 nm": 20, "650 nm": 20}, "permittivity_at_633_nm": {"ε1": 5.7, "ε2": 2.8}, "interband_ε2": {"0.5 eV": 0.84, "0.75 eV": 2.6, "1 eV": 2.7, "1.25 eV": 2.7, "1.5 eV": 2.9, "2 eV": 2.7, "3 eV": 2.5, "5 eV": 5.2}, "colour_CIELAB": {"L*": 51, "a*": 1, "b*": 1, "C*": 1}, "sunlight_absorbed_by_an_opaque_piece_percent": 80, "daylight_through_a_10_nm_film_percent": 72, "width_of_hyperbolic_range_eV": 0.0, "absorption_of_a_small_sphere_in_water_um2_per_um3": {"400 to 700 nm": 7.7, "700 to 1350 nm": 4.1}, "mean_interband_ε2_from_800_to_2500_nm": 2.5}, "ground_state": {"method": "r²SCAN", "program": "dft", "energy_above_hull_meV_per_atom": 0, "magnetic_order": "none"}, "notes_on_the_results": {"notes": ["In this method it is a semimetal, whose few free carriers depend on how the Fermi level is smeared. Their plasma energy comes out about 0.7 eV (0.6 across c and 0.8 along c), which is too rough to count as a value, and the plasmon gets none either.", "Up to 8 eV, the mean ε₂ of the transitions between bands has a local peak of 6.4 at 4.5 eV. It first reaches 1 at 0.52 eV.", "At 633 nm, depending on the polarisation, it reflects 18% across c and 23% along c, a contrast of 5 points.", "The absorption of a small sphere of it in water has no strong, clear peak between 0.5 and 5 eV, but rises to 49 μm² per μm³ by 5 eV. The sphere's plasmon needs ε₁ near −3.5 and a small ε₂.", "The remaining notes are on the crystal's structure and ground state.", "The crystal's relaxation began in space group Pnnm with 6 atoms in the primitive cell, and ended within 0.03 Å of the higher symmetry of space group P4_2/mnm.", "The ground state's bands, in r²SCAN, touch or overlap only slightly, and that functional can close a real gap."]}, "run_times": {"this_property": ["r²SCAN single point with independent-particle optics (6 atoms, 648 k-points, 27 empty bands): 13 min on 4 vCPUs (AMD EPYC)."]}}